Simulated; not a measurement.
{"formula": "Ca4Ag2O", "space_group": "I4/mmm", "property": "relaxed structure and formation energy", "method": {"name": "r²SCAN", "program": "dft", "known_error": "On alloys and other crystals with few anions or none in our tests, it missed measured formation enthalpies by 0.05 eV per atom and volumes by 1.5% on average. Its competing phases and elements may have used any of our builds. Put on one zero, their energies agreed within 0.13 meV per atom in nine of ten, but about one magnetic run in fifty ended in another state."}, "notes": ["A learned potential took the relaxation's first steps, and DFT finished it. No distortion of lower symmetry was looked for, except any that an order of spins or orbitals brings, so the crystal may be unstable against one.", "The hull is built from a list of measured and predicted phases of these elements, in the same method. Most of those were relaxed by a learned potential and then loosely by DFT, which in a few left the potential's cell as it was.", "In our tests the cohesive energies of 22 transition metals missed by 0.4 eV per atom on average, and a compound carries its elements' errors in proportion.", "The states at the Fermi level are averaged over about 0.1 eV.", "A label such as Ca1 counts that element's sites, in the structure's order.", "The formation energy is relative to fcc Ca, fcc Ag and O₂ molecules.", "Our list of phases has no other structure of this formula, so none was compared."], "values": {"formation_energy_eV_per_atom": -1.013, "energy_above_hull_meV_per_atom": 97, "cohesive_energy_eV_per_atom": 3.43, "band_gap_eV": 0.0, "states_at_fermi_level_per_eV_per_atom": 0.29, "unenhanced_sommerfeld_coefficient_mJ_per_K2_per_mol_of_atoms": 0.68, "density_g_per_cm3": 3.8, "volume_Å3_per_atom": 24.49, "magnetic_order": "none", "dimensions_of_bonding": 3, "is_polar": false, "nearest_neighbours_Å": {"Ca–O": 2.33, "Ca–Ag": 3.03}, "neighbours": {"Ca1": "2 O at 2.33 Å (180° apart) and 4 Ag at 3.19 Å", "Ca2": "1 O at 2.71 Å and 5 Ag (1 at 3.03 and 4 at 3.33 Å)", "Ag": "9 Ca (1 at 3.03, 4 at 3.19 and 4 at 3.33 Å)", "O": "6 Ca (4 at 2.33 and 2 at 2.71 Å) [OCa₆ octahedron, uneven bonds]"}, "shortest_distances_of_other_pairs_Å": {"Ca–Ca": 3.29}, "lowest_mixture_of_other_formulas": [{"formula": "Ca5Ag3", "space_group": "I4/mcm", "share_of_atoms": 0.571, "formation_energy_eV_per_atom": -0.257, "structure_is_from": "the Materials Project"}, {"formula": "CaO", "space_group": "Fm-3m", "share_of_atoms": 0.286, "formation_energy_eV_per_atom": -3.219, "structure_is_from": "the Materials Project"}, {"formula": "CaAg", "space_group": "Cmcm", "share_of_atoms": 0.143, "formation_energy_eV_per_atom": -0.306, "structure_is_from": "the Materials Project"}], "energy_above_that_mixture_meV_per_atom": 97}, "structure": {"cell": {"a": 4.652, "c": 15.841}, "sites": [["Ca", "4c", 0, 0.5, 0], ["Ca", "4e", 0, 0, 0.1712], ["Ag", "4e", 0, 0, 0.3626], ["O", "2a", 0, 0, 0]], "relaxed_in": "r²SCAN", "before_relaxation": {"source": "a calculated one from the Alexandria database", "space_group": "I4/mmm", "cell": {"a": 4.673, "c": 16.154}, "sites": [["Ca", "4c", 0, 0.5, 0], ["Ca", "4e", 0, 0, 0.172], ["Ag", "4e", 0, 0, 0.3624], ["O", "2a", 0, 0, 0]]}}, "notes_on_the_results": {"notes": ["No moments survive from a start with parallel spins.", "Its electrons could fill whole bands, but these overlap the next by at least 1.54 eV."]}, "run_times": {"relaxation_and_ground_state": ["The learned potential PET-MAD, first guess at the structure, which DFT may not use (7 atoms): 13 s on 4 vCPUs (AMD EPYC).", "r²SCAN single point, 4 runs (7 atoms): from 11 s (243 k-points, light settings) to 21 s (512 k-points) on 4 vCPUs (Intel Xeon), summing to 64 s.", "r²SCAN relaxation (7 atoms, 243 k-points, 4 steps): 14 s on 4 vCPUs (Intel Xeon).", "r²SCAN single point with band energies (7 atoms, 288 k-points, bands at 128 k-points): 19 s on 4 vCPUs (Intel Xeon).", "Together these used 7.3 vCPU-minutes."]}}